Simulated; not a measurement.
{"formula": "TlCrSn2Cl8", "space_group": "P-1", "property": "magnetic ground state among collinear orders", "method": {"name": "r²SCAN+U+rVV10 (U = 1 eV on Cr)", "program": "dft", "known_error": "On oxides and halides with a U in our tests, it told rightly whether a magnet has a net moment or is an antiferromagnet in 158 of 184, missed measured ordered moments by 0.3 μB on average, and gave an order to 10 of 11 that really have none. Its competing phases and elements may have used any of our builds. Put on one zero, their energies agreed within 0.13 meV per atom in nine of ten, but about one magnetic run in fifty ended in another state."}, "notes": ["The moments are spins alone, and a site's is that within a sphere whose radius is about 0.4 of its atom's shortest bond.", "The values with spin–orbit coupling rest on a further run, with no atom moved and the spins started along c. All the others leave it out.", "In our tests on five chlorides and bromides, the gap in r²SCAN with a U was up to 1.5 eV too narrow."], "caution": "Some of these results are doubtful; see the notes after them.", "structure": {"cell": {"a": 6.42, "b": 6.462, "c": 8.219, "alpha": 90.03, "beta": 109.39, "gamma": 98.81}, "sites": [["Tl", "1a", 0, 0, 0], ["Cr", "1b", 0, 0, 0.5], ["Sn", "2i", 0.3553, 0.4646, 0.7277], ["Cl", "2i", 0.1008, 0.7152, 0.3851], ["Cl", "2i", 0.2106, 0.2256, 0.3688], ["Cl", "2i", 0.2526, 0.5517, 0.9988], ["Cl", "2i", 0.3244, 0.0405, 0.7559]], "relaxed_in": "r²SCAN+U+rVV10 (U = 1 eV on Cr)", "starting_structure": "a calculated one from the Alexandria database"}, "values": {"magnetic_order": "ferromagnetic", "kind_of_order_is_decided_in_this_method": false, "net_moment_μB_per_formula_unit": 3.0, "magnetisation_T": 0.11, "site_moments_μB": {"Cr": 2.72}, "with_spin_orbit": {"sizes_of_spin_moments_μB": {"Cr": 2.72}, "net_spin_moment_μB_per_formula_unit": 3.0}, "without_it_on_the_same_k_points": {"sizes_of_spin_moments_μB": {"Cr": 2.72}, "net_spin_moment_μB_per_formula_unit": 3.0}, "list_of_orders": [{"order": "spins opposed in none of the Cr–Cr pairs at 6.42 Å, none at 6.46 Å and all at 8.22 Å", "energy_meV_per_magnetic_atom": -0.1}, {"order": "parallel spins", "energy_meV_per_magnetic_atom": 0}, {"order": "spins opposed in all of the Cr–Cr pairs at 6.42 Å, all at 6.46 Å and all at 8.22 Å", "energy_meV_per_magnetic_atom": 0.0}, {"order": "spins opposed in all of the Cr–Cr pairs at 6.42 Å, all at 6.46 Å and none at 8.22 Å", "energy_meV_per_magnetic_atom": 0.0}]}, "ground_state": {"method": "r²SCAN+U+rVV10", "program": "dft", "energy_above_hull_meV_per_atom": 35}, "notes_on_the_results": {"notes": ["By their coarse meshes of k-points, the list's energies can be several meV off.", "The lowest orders that were compared lie within 1 meV per magnetic atom of each other, so in this method the crystal would order only below about 10 K, if at all, unless other pairs of spins couple more strongly.", "The crystal's relaxation moved far from the starting structure.", "The magnetic order is undecided, since the lowest states are too close to rank with confidence. One of them has opposed spins and no net moment, and the values are for another.", "No state is clearly lower than this one, of those found from 13 collinear starts. The list's distances and energies, per Cr, are from rougher runs with fewer k-points, on the structure relaxed from parallel spins. With the full k-points, and relaxed only where that promised a gain, the best other state lies 0.1 meV per Cr lower. That is so slight that parallel spins are shown by convention. The gap depends on the order: in r²SCAN+U+rVV10 and on the same k-points, another state, with opposed spins and no net moment, has a gap that is 0.08 eV wider. The list leaves out further states, from +0.1 up."]}}